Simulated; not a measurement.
{"series": "Core levels of the products of the adsorption of CFx on bare cubic TaN(100), distorted", "what_changes": "the number of F", "about": "These values are gathered from the members' own records, and the series may have further members that aren't given here. A pair of members is compared in the methods that have both. The methods disagree on it if two put it in opposite orders, each by more than any stated margin, and it's otherwise too close to tell if one is within that margin. Signs are counted likewise. A percentage is null where the mean size is within the margin. Agreement between methods doesn't show that they're right.", "quantities": [{"quantity": "F 1s binding energy from the Fermi level, in eV", "methods_and_checks": ["Plane-wave PAW DFT in VASP 6.6.1, as the difference of total energies with and without a core hole, corrected on a surface for the hole's periodic images. Each functional takes the same structure, which r²SCAN+rVV10 in our DFT code relaxed, mostly from a learned potential's proposal. Each element's binding energies are tied to one measured line, so the functionals' agreement on their size shows little, and it's their changes between members that test them. The runs have a frozen core, and on our test molecules r²SCAN's 2p shifts of Al, Si, P and S were on average 6 to 7% larger than all-electron PySCF's, by up to 0.6 eV, and some metals' were off by as large a share or more. A small shift whose initial- and final-state parts nearly cancel can be off by a larger one. A member with unlike atoms of an element gives the sort that its note names. Unless the quantity names an element, that atom can be of another element from one member to the next, as the one that binds comes first. Outside metals each face has its own zero, its vacuum level, so a change of binding energy between faces includes that of their potentials, and spectra wouldn't show it as it stands. Members can differ in their site and coverage, and their own records have the known errors."], "members": [{"member": "CF", "note": "1s of F, bonded to Ta of the surface; its own record has a doubt; its sort is unchecked against measurements. Here the slab is probably too thin or too distorted, so Ta's lines may be off by 0.8 eV, which can be most of a shift, and others are less sure.", "r²SCAN": 684.3, "RPBE": 684.26, "PBEsol": 684.26}, {"member": "CF2", "note": "1s of F, bonded to Ta of the surface; its own record has a doubt; its sort is unchecked against measurements. Here the slab is probably too thin or too distorted, so Ta's lines may be off by 0.8 eV, which can be most of a shift, and others are less sure.", "r²SCAN": 684.27, "RPBE": 684.23, "PBEsol": 684.24}, {"member": "CF3", "note": "1s of F, bonded to Ta of the surface; its own record has a doubt; its sort is unchecked against measurements. Here the slab is probably too thin or too distorted, so Ta's lines may be off by 0.8 eV, which can be most of a shift, and others are less sure.", "r²SCAN": 684.26, "RPBE": 684.22, "PBEsol": 684.23}, {"member": "CF4", "note": "1s of F, bonded to Ta of the surface; its own record has a doubt; its sort is unchecked against measurements. Here the slab is probably too thin or too distorted, so Ta's lines may be off by 0.8 eV, which can be most of a shift, and others are less sure.", "r²SCAN": 684.29, "RPBE": 684.25, "PBEsol": 684.27}], "agreement": {"margin": 0.1, "all methods": {"on_each_member's_sign": {"agree": 4, "disagree": 0}, "on_each_pair's_order": {"agree": 0, "disagree": 0, "too_close_to_tell": 6}}, "RPBE against r²SCAN": {"on_each_member's_sign": {"agree": 4, "disagree": 0}, "on_each_pair's_order": {"agree": 0, "disagree": 0, "too_close_to_tell": 6}, "mean_difference": -0.04, "mean_absolute_difference_as_percent_of_the_mean_size": 0.0, "mean_absolute_difference_in_changes_between_members_as_percent_of_their_mean_size": null}, "PBEsol against r²SCAN": {"on_each_member's_sign": {"agree": 4, "disagree": 0}, "on_each_pair's_order": {"agree": 0, "disagree": 0, "too_close_to_tell": 6}, "mean_difference": -0.03, "mean_absolute_difference_as_percent_of_the_mean_size": 0.0, "mean_absolute_difference_in_changes_between_members_as_percent_of_their_mean_size": null}}}, {"quantity": "C 1s binding energy from the Fermi level, in eV", "methods_and_checks": ["Plane-wave PAW DFT in VASP 6.6.1, as the difference of total energies with and without a core hole, corrected on a surface for the hole's periodic images. Each functional takes the same structure, which r²SCAN+rVV10 in our DFT code relaxed, mostly from a learned potential's proposal. Each element's binding energies are tied to one measured line, so the functionals' agreement on their size shows little, and it's their changes between members that test them. The runs have a frozen core, and on our test molecules r²SCAN's 2p shifts of Al, Si, P and S were on average 6 to 7% larger than all-electron PySCF's, by up to 0.6 eV, and some metals' were off by as large a share or more. A small shift whose initial- and final-state parts nearly cancel can be off by a larger one. A member with unlike atoms of an element gives the sort that its note names. Unless the quantity names an element, that atom can be of another element from one member to the next, as the one that binds comes first. Outside metals each face has its own zero, its vacuum level, so a change of binding energy between faces includes that of their potentials, and spectra wouldn't show it as it stands. Members can differ in their site and coverage, and their own records have the known errors."], "members": [{"member": "CF", "note": "1s of C, bonded to N and 5 Ta of the surface; its own record has a doubt; its sort is unchecked against measurements. Here the slab is probably too thin or too distorted, so Ta's lines may be off by 0.8 eV, which can be most of a shift, and others are less sure.", "r²SCAN": 284.2, "RPBE": 284.21, "PBEsol": 284.4}, {"member": "CF2", "note": "1s of C, bonded to N and 5 Ta of the surface; its own record has a doubt; its sort is unchecked against measurements. Here the slab is probably too thin or too distorted, so Ta's lines may be off by 0.8 eV, which can be most of a shift, and others are less sure.", "r²SCAN": 284.16, "RPBE": 284.17, "PBEsol": 284.36}, {"member": "CF3", "note": "1s of C in CF2, bonded to 2 F, and to 2 Ta of the surface; its own record has a doubt; its sort is unchecked against measurements. Here the slab is probably too thin or too distorted, so Ta's lines may be off by 0.8 eV, which can be most of a shift, and others are less sure.", "r²SCAN": 285.94, "RPBE": 285.9, "PBEsol": 286.08}, {"member": "CF4", "note": "1s of C in CF2, bonded to 2 F, and to Ta of the surface; its own record has a doubt; its sort is unchecked against measurements. Here the slab is probably too thin or too distorted, so Ta's lines may be off by 0.8 eV, which can be most of a shift, and others are less sure.", "r²SCAN": 286.04, "RPBE": 286.02, "PBEsol": 286.28}], "agreement": {"margin": 0.1, "all methods": {"on_each_member's_sign": {"agree": 4, "disagree": 0}, "on_each_pair's_order": {"agree": 4, "disagree": 0, "too_close_to_tell": 2}}, "RPBE against r²SCAN": {"on_each_member's_sign": {"agree": 4, "disagree": 0}, "on_each_pair's_order": {"agree": 4, "disagree": 0, "too_close_to_tell": 2}, "mean_difference": -0.01, "mean_absolute_difference_as_percent_of_the_mean_size": 0.0, "mean_absolute_difference_in_changes_between_members_as_percent_of_their_mean_size": 2.4}, "PBEsol against r²SCAN": {"on_each_member's_sign": {"agree": 4, "disagree": 0}, "on_each_pair's_order": {"agree": 4, "disagree": 0, "too_close_to_tell": 2}, "mean_difference": 0.195, "mean_absolute_difference_as_percent_of_the_mean_size": 0.1, "mean_absolute_difference_in_changes_between_members_as_percent_of_their_mean_size": 4.1}}}, {"quantity": "shift from the substrate's own line, of a surface atom that the species has changed, in eV", "methods_and_checks": ["Plane-wave PAW DFT in VASP 6.6.1, as the difference of total energies with and without a core hole, corrected on a surface for the hole's periodic images. Each functional takes the same structure, which r²SCAN+rVV10 in our DFT code relaxed, mostly from a learned potential's proposal. Each element's binding energies are tied to one measured line, so the functionals' agreement on their size shows little, and it's their changes between members that test them. The runs have a frozen core, and on our test molecules r²SCAN's 2p shifts of Al, Si, P and S were on average 6 to 7% larger than all-electron PySCF's, by up to 0.6 eV, and some metals' were off by as large a share or more. A small shift whose initial- and final-state parts nearly cancel can be off by a larger one. A member with unlike atoms of an element gives the sort that its note names. Unless the quantity names an element, that atom can be of another element from one member to the next, as the one that binds comes first. Outside metals each face has its own zero, its vacuum level, so a change of binding energy between faces includes that of their potentials, and spectra wouldn't show it as it stands. Members can differ in their site and coverage, and their own records have the known errors."], "members": [{"member": "CF", "note": "4f7/2 of surface Ta bonded to 5 N, and to F of the species; its own record has a doubt; its sort is unchecked against measurements. Here the slab is probably too thin or too distorted, so Ta's lines may be off by 0.8 eV, which can be most of a shift, and others are less sure.", "r²SCAN": 0.37, "RPBE": 0.28, "PBEsol": 0.26}, {"member": "CF2", "note": "4f7/2 of surface Ta bonded to 5 N, and to F of the species; its own record has a doubt; its sort is unchecked against measurements. Here the slab is probably too thin or too distorted, so Ta's lines may be off by 0.8 eV, which can be most of a shift, and others are less sure.", "r²SCAN": 0.33, "RPBE": 0.25, "PBEsol": 0.23}, {"member": "CF3", "note": "4f7/2 of surface Ta bonded to 5 N, and to F of the species; its own record has a doubt; its sort is unchecked against measurements. Here the slab is probably too thin or too distorted, so Ta's lines may be off by 0.8 eV, which can be most of a shift, and others are less sure.", "r²SCAN": 0.32, "RPBE": 0.24, "PBEsol": 0.22}, {"member": "CF4", "note": "4f7/2 of surface Ta bonded to 5 N, and to F of the species; its own record has a doubt; its sort is unchecked against measurements. Here the slab is probably too thin or too distorted, so Ta's lines may be off by 0.8 eV, which can be most of a shift, and others are less sure.", "r²SCAN": 0.35, "RPBE": 0.26, "PBEsol": 0.23}], "agreement": {"margin": 0.1, "all methods": {"on_each_member's_sign": {"agree": 4, "disagree": 0}, "on_each_pair's_order": {"agree": 0, "disagree": 0, "too_close_to_tell": 6}}, "RPBE against r²SCAN": {"on_each_member's_sign": {"agree": 4, "disagree": 0}, "on_each_pair's_order": {"agree": 0, "disagree": 0, "too_close_to_tell": 6}, "mean_difference": -0.085, "mean_absolute_difference_as_percent_of_the_mean_size": 24.8, "mean_absolute_difference_in_changes_between_members_as_percent_of_their_mean_size": null}, "PBEsol against r²SCAN": {"on_each_member's_sign": {"agree": 4, "disagree": 0}, "on_each_pair's_order": {"agree": 0, "disagree": 0, "too_close_to_tell": 6}, "mean_difference": -0.107, "mean_absolute_difference_as_percent_of_the_mean_size": 31.4, "mean_absolute_difference_in_changes_between_members_as_percent_of_their_mean_size": null}}}, {"quantity": "shift of the named atom's line from the free molecule's, in eV", "methods_and_checks": ["Plane-wave PAW DFT in VASP 6.6.1, as the difference of total energies with and without a core hole, corrected on a surface for the hole's periodic images. Each functional takes the same structure, which r²SCAN+rVV10 in our DFT code relaxed, mostly from a learned potential's proposal. Each element's binding energies are tied to one measured line, so the functionals' agreement on their size shows little, and it's their changes between members that test them. The runs have a frozen core, and on our test molecules r²SCAN's 2p shifts of Al, Si, P and S were on average 6 to 7% larger than all-electron PySCF's, by up to 0.6 eV, and some metals' were off by as large a share or more. A small shift whose initial- and final-state parts nearly cancel can be off by a larger one. A member with unlike atoms of an element gives the sort that its note names. Unless the quantity names an element, that atom can be of another element from one member to the next, as the one that binds comes first. Outside metals each face has its own zero, its vacuum level, so a change of binding energy between faces includes that of their potentials, and spectra wouldn't show it as it stands. Members can differ in their site and coverage, and their own records have the known errors."], "members": [{"member": "CF2", "note": "1s of F, bonded to Ta of the surface; counted from free CF2's F bonded to C; its own record has a doubt; its sort is unchecked against measurements. Here the slab is probably too thin or too distorted, so Ta's lines may be off by 0.8 eV, which can be most of a shift, and others are less sure.", "r²SCAN": -7.94, "RPBE": -7.93, "PBEsol": -7.8}, {"member": "CF4", "note": "1s of F, bonded to Ta of the surface; counted from free CF4's F bonded to C; its own record has a doubt; its sort is unchecked against measurements. Here the slab is probably too thin or too distorted, so Ta's lines may be off by 0.8 eV, which can be most of a shift, and others are less sure.", "r²SCAN": -7.82, "RPBE": -7.72, "PBEsol": -7.57}], "agreement": {"margin": 0.1, "all methods": {"on_each_member's_sign": {"agree": 2, "disagree": 0}, "on_each_pair's_order": {"agree": 1, "disagree": 0}}, "RPBE against r²SCAN": {"on_each_member's_sign": {"agree": 2, "disagree": 0}, "on_each_pair's_order": {"agree": 1, "disagree": 0}, "mean_difference": 0.055, "mean_absolute_difference_as_percent_of_the_mean_size": 0.7, "mean_absolute_difference_in_changes_between_members_as_percent_of_their_mean_size": 75.0}, "PBEsol against r²SCAN": {"on_each_member's_sign": {"agree": 2, "disagree": 0}, "on_each_pair's_order": {"agree": 1, "disagree": 0}, "mean_difference": 0.195, "mean_absolute_difference_as_percent_of_the_mean_size": 2.5, "mean_absolute_difference_in_changes_between_members_as_percent_of_their_mean_size": 91.7}}}]}